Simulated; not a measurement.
{"formula": "AlTa(PO4)2(SO4)", "space_group": "Cc", "property": "spin–orbit splittings at the band edges", "method": {"name": "r²SCAN with spin–orbit coupling", "program": "dft", "known_error": "In our tests on 11 semiconductors with no atom heavier than tellurium, r²SCAN's split-off energies were typically 5% under the measured ones (in Carrier and Wei, arXiv:cond-mat/0403409), while its gaps are usually too narrow, and its spin splittings have had only one test against measurement (Sakano et al., arXiv:1205.3005)."}, "notes": ["The bands, and so the gap, were made self-consistent with spin–orbit coupling, with no atom moved.", "Coordinates of k are in the reciprocal axes of the conventional cell.", "The remaining notes are on the crystal's structure and ground state.", "In a wide-gap oxide of Ti, V, Nb, Ta, Mo or W, the gap in r²SCAN is typically 0 to 15% below the measured edge of absorption, by our tests."], "structure": {"cell": {"a": 14.701, "b": 8.468, "c": 8.758, "beta": 124.3}, "sites": [["Al", "4a", -0.003, 0.2479, -0.0013], ["Ta", "4a", 0.217, 0.2587, 0.6467], ["P", "4a", 0.0934, 0.4697, 0.8118], ["P", "4a", 0.4675, 0.4091, 0.8063], ["S", "4a", 0.254, 0.1159, 0.3194], ["O", "4a", 0.0311, 0.3689, 0.8616], ["O", "4a", 0.024, 0.424, 0.1493], ["O", "4a", 0.0717, 0.1712, 0.4741], ["O", "4a", 0.1518, 0.1801, 0.1647], ["O", "4a", 0.1682, 0.3623, 0.7792], ["O", "4a", 0.1822, 0.4319, 0.483], ["O", "4a", 0.2638, 0.1329, 0.4963], ["O", "4a", 0.258, 0.0588, 0.798], ["O", "4a", 0.346, 0.1889, 0.3283], ["O", "4a", 0.3685, 0.3284, 0.7974], ["O", "4a", 0.4696, 0.4182, 0.3427], ["O", "4a", 0.4596, 0.3739, 0.631]], "relaxed_in": "r²SCAN", "starting_structure": "a calculated one from the Materials Project"}, "values": {"r²SCAN_gap_without_the_coupling_eV": 3.99, "r²SCAN_gap_with_the_coupling_eV": 3.92, "valence_top_at": "Γ", "conduction_bottom_at": "near k = (0, 0.08, 0)", "valence_spin_splitting_meV": 0, "valence_spin_splitting_coefficient_α_eV_Å": "under 0.05", "conduction_spin_splitting_meV": 15, "conduction_spin_splitting_coefficient_α_eV_Å": 0.12}, "ground_state": {"method": "r²SCAN", "program": "dft", "energy_above_hull_meV_per_atom": 25, "magnetic_order": "none"}, "notes_on_the_results": {"notes": ["Without the coupling, neither edge is a threefold level that lies clear of the other bands, so no split-off energy is given.", "Spins at the valence edge: the band's two branches lie within 1 meV of each other. Near Γ they have no splitting that is linear in k, or one with a coefficient under 0.05 eV Å. The fit gives about 0.011, which is too small to be resolved here.", "Spins at the conduction edge: the band's two branches lie 15 meV apart. The edge lies 0.062 Å⁻¹ from Γ, where time reversal makes them meet, and 2.5 meV lower than the band there. Near Γ they part by 2αk, with a linear coefficient α of 0.12 eV Å along [0 1 0] and next to nothing across it. The spins keep mostly to one axis, roughly along [1 0 3]. Their component along it makes up 93% of their squared length, with each direction of k weighted by its splitting squared. Rashba's pattern makes up 39% of the spins' squared length, with the same weights."]}, "run_times": {"this_property": ["r²SCAN+SOC single point with band energies (34 atoms, 3×3×3 k-mesh, with a search for the band edges over many further k-points): 1.7 min on 16 vCPUs (AMD EPYC)."]}}